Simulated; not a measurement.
{"formula": "GaTe", "space_group": "R3m", "property": "dielectric response", "method": {"name": "r²SCAN perturbation theory for the field, and r²SCAN+rVV10 finite displacements for the vibrations, at 0 K", "program": "dft", "known_error": "In our tests against measurements, in r²SCAN, electronic permittivities of main-group and closed-shell compounds were typically 4% too high (65 crystals), and static ones under 20 were 4% off (85, mostly measured at room temperature)."}, "notes": ["In our tests on crystals that have gaps under 1.5 eV and no Pb or Bi, the electronic permittivity was up to 40% off.", "The indices and the reflectance, at normal incidence, hold well below the gap and above the vibrations, and the polarisability is by Clausius and Mossotti's relation. A single permittivity is a mean over directions, and the single index and the reflectance follow from the mean electronic permittivity. The principal indices are listed lowest first, and the birefringence is their spread.", "Tensors have x along a and y in the plane of a and b, and a Born tensor is that of the atom at its site's listed position, with a row for each direction of the field. An element's sites are numbered in the structure's order.", "The listed frequencies are harmonic, at Γ and transverse, with each degenerate set given once. Stability away from Γ wasn't calculated.", "The static permittivity is for a cell that keeps its shape, so it leaves out any part from a piezoelectric strain.", "The values leave out spin–orbit coupling.", "The remaining notes are on the crystal's structure and ground state.", "Without spin–orbit coupling, a narrow gap in r²SCAN+rVV10 of a compound of Sb, Te, Hg or Tl can be too wide as well as too narrow."], "caution": "Some of these results are doubtful; see the notes after them.", "values": {"static_permittivity": 10.2, "electronic_permittivity": 8.56, "ionic_permittivity": 1.68, "refractive_index": 2.93, "principal_refractive_indices": [2.653, 3.052, 3.052], "birefringence": 0.4, "reflectance_below_the_gap": 0.241, "electronic_polarisability_Å3_per_formula_unit": 10.4, "static_permittivity_tensor": [[11.7, 0, 0], [0, 11.7, 0], [0, 0, 7.34]], "electronic_permittivity_tensor": [[9.32, 0, 0], [0, 9.32, 0], [0, 0, 7.04]], "born_charges_e": [{"site": "Ga1", "mean": 1.67, "tensor": [[2.09, 0, 0], [0, 2.09, 0], [0, 0, 0.83]]}, {"site": "Ga2", "mean": 1.64, "tensor": [[2.07, 0, 0], [0, 2.07, 0], [0, 0, 0.77]]}, {"site": "Te1", "mean": -1.63, "tensor": [[-2.06, 0, 0], [0, -2.06, 0], [0, 0, -0.76]]}, {"site": "Te2", "mean": -1.68, "tensor": [[-2.1, 0, 0], [0, -2.1, 0], [0, 0, -0.84]]}], "infrared_active_frequencies_cm-1": [47, 103, 176, 181, 197, 287], "permittivity_that_each_adds": [0.0, 0.0, 0.02, 1.55, 0.1, 0.0], "other_optical_frequencies_cm-1": [], "highest_polar_longitudinal_frequency_cm-1": 287}, "measured": ["Measured on GaTe (C2/m): electronic permittivity 6.2.", "Measured on GaTe (monoclinic layered, C2/m): highest zone-centre phonon 283 cm⁻¹ (single crystal, 300 K, micro-Raman).", "Measured on GaTe (C2/m): highest zone-centre phonon 284 cm⁻¹ (Raman scattering).", "Measured on GaTe (monoclinic layered, C2/m): highest zone-centre phonon 280 cm⁻¹ (300 K, Raman spectroscopy).", "Measured on GaTe (monoclinic, C2/m): static permittivity 9.66 (in the basal plane).", "Measured on GaTe (C2/m): static permittivity 9.7 (along c)."], "structure": {"cell": {"a": 4.071, "c": 25.381}, "sites": [["Ga", "3a", 0, 0, 0], ["Ga", "3a", 0, 0, 0.0956], ["Te", "3a", 0, 0, 0.2839], ["Te", "3a", 0, 0, 0.4785]], "relaxed_in": "r²SCAN+rVV10", "starting_structure": "a calculated one from the Alexandria database"}, "ground_state": {"method": "r²SCAN+rVV10", "program": "dft", "energy_above_hull_meV_per_atom": 0, "magnetic_order": "none"}, "notes_on_the_results": {"notes": ["The least direct gap is only 1.10 eV in r²SCAN+rVV10, whose gaps are usually too narrow, so the electronic permittivity and the figures that grow with it may be too large. In our tests r²SCAN's ε∞ was 7% above measurement in GaAs, but 29% in Cu₂O, whose band edge has d states.", "Of the 1.68 that the ions add to the mean permittivity, 1.55 comes from the vibration at 181 cm⁻¹ (kinetic energy 65% Ga and 35% Te). The polar vibrations' mean frequency, weighted by what each adds and taken over inverse squares, is 182 cm⁻¹.", "The lowest optical vibration's kinetic energy is 65% Te and 35% Ga, and the highest one's 94% Ga."]}, "run_times": {"this_property": ["r²SCAN+rVV10 finite-difference Γ-point phonons with their ground state (4 atoms, 242 k-points): 21 s on 16 vCPUs (AMD EPYC).", "r²SCAN DFPT permittivity and Born charges with their ground state (4 atoms, 242 k-points, 512-point k-mesh for the density and further k-points of its own for the field's response): 96 s on 4 vCPUs (AMD EPYC).", "Together these used 12 vCPU-minutes."]}}